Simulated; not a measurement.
{"formula": "CdTeF6", "space_group": "R-3", "property": "effective masses", "method": {"name": "r²SCAN without spin–orbit coupling or phonons, as the bare bands' conductivity masses, averaged over each edge's carriers at 300 K", "program": "The DFT code and BoltzTraP2 26.3.1", "known_error": "In our tests against HSE06 with spin–orbit coupling, r²SCAN's mean masses were 8% off for the electrons of 12 semiconductors and 13% off for the holes of nine, which were mostly too light."}, "notes": ["A carrier's mass is the harmonic mean over directions.", "The distance to the next band is the least at one k-point, among the states within 0.1 eV of the edge.", "Spin–orbit coupling on its heavy atoms can change the masses markedly.", "Coordinates of k are in the reciprocal axes of the conventional cell.", "The remaining notes are on the crystal's structure and ground state.", "The gap of a halide in r²SCAN is typically 25 to 35% too narrow, by our tests."], "values": {"electron_mass_mₑ": 0.88, "electron_masses_by_direction_mₑ": {"in the ab plane": 1.0, "along c": 0.71}, "electron_density_of_states_mass_mₑ": 2.0, "effective_density_of_conduction_states_at_300_K_per_cm3": 7.3e+19, "conduction_bottom_at": "zone-boundary point k = (0, 0, 1.5)", "distance_to_the_next_conduction_band_eV": 1.32, "hole_mass_mₑ": 1.7, "hole_masses_by_direction_mₑ": {"in the ab plane": 1.9, "along c": 1.4}, "hole_density_of_states_mass_mₑ": 4.8, "effective_density_of_valence_states_at_300_K_per_cm3": 2.6e+20, "valence_top_at": "zone-boundary point k = (0, 0.5, 1)", "distance_to_the_next_valence_band_eV": 2.61}, "structure": {"cell": {"a": 5.421, "c": 15.376}, "sites": [["Cd", "3a", 0, 0, 0], ["Te", "3b", 0, 0, 0.5], ["F", "18f", 0.0121, 0.3694, 0.2462]], "relaxed_in": "r²SCAN", "starting_structure": "a calculated one, made by putting other elements into a structure from the Materials Project or the Crystallography Open Database and relaxing it with the learned potential PET-OMat"}, "ground_state": {"method": "r²SCAN", "program": "dft", "energy_above_hull_meV_per_atom": 107, "magnetic_order": "none"}, "run_times": {"this_property": ["r²SCAN single point with band energies (8 atoms, 81 k-points, bands at 74 k-points): 11 s on 4 vCPUs (Intel Xeon).", "r²SCAN single point with band energies, 4 runs (8 atoms, 81 k-points): from 5 s (bands at 320 k-points) to 11 s (bands at 285 k-points) on 16 vCPUs, summing to 32 s.", "BoltzTraP2, band interpolation and Boltzmann transport (8 atoms, 2 bands, 578 irreducible k-points): 10 s on 4 vCPUs (AMD EPYC).", "Together these used 9.9 vCPU-minutes."]}}